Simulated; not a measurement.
{"material": "Ge/Si₀.₃₁₂₅Ge₀.₆₈₇₅ on Si₀.₅Ge₀.₅(110)", "family": "junctions of silicon, germanium and tin", "design": {"substrate": "Si0.5Ge0.5", "face": "110", "first": "Ge", "second": "Si0.3125Ge0.6875"}, "junction": "Ge/Si₀.₃₁₂₅Ge₀.₆₈₇₅ on Si₀.₅Ge₀.₅(110)", "substrate": "Si0.5Ge0.5", "face": "110", "method": "VASP. Each layer is strained to the substrate's lattice and relaxed in r²SCAN+rVV10. Its band edges are HSE06's, plus the shift that spin–orbit coupling gives the valence edge in r²SCAN. A superlattice of the two, relaxed in r²SCAN, lines them up. An alloy's conduction edge is the centre of its lowest unfolded valley. Its valence edge comes from the centre of its cell's three top levels, split again by the standard three-band formula, with its parents' calculated splitting under this strain and the cell's own strength of spin–orbit coupling.", "check_against_measurements": {"summary": "Against 19 measured junctions on (001), the barrier for holes missed by 0.10 eV on average, which passed narrowly. Most were measured by only one laboratory each, 17 have pure silicon as one side, and only three differ in tin, by up to 10%. The four barriers for electrons all join silicon to alloys with at most 35% germanium, so those in germanium-rich or tin alloys are unchecked, as are junctions of germanium with its tin alloys, the (110) face and the gaps.", "properties": {"barrier for holes": {"bar": "met", "least_change_taken_as_resolved": "0.2 eV"}, "barrier for electrons": {"bar": "missed, with only four measured junctions against the six needed, though those were 0.05 eV off on average", "least_change_taken_as_resolved": "0.2 eV"}}}, "limits": "The atoms are at rest and the interfaces abrupt. Each layer is taken as coherent and uniform, whether or not it could be grown so. This method's gaps are mostly too small, by up to about 0.3 eV in cubic III–V compounds, 0.5 in cubic II–VI ones and 0.9 in ZnO, so it can close a narrow gap that is really open. Against the centre of the top levels in cells of 256 atoms, in r²SCAN without spin–orbit coupling, an alloy's valence edge was mostly within 0.04 eV, but up to 0.12 too low in alloys of very unlike anions, whose highest, partly localised level lay up to 0.18 above it. The small cell also mixes the valleys, so the conduction edge can lie 0.3 eV above the cell's lowest level, and is then uncertain by about 0.1.", "definition": "A barrier is the step in energy that a carrier meets in passing from the first layer into the second, as the mean of the superlattice's two interfaces. For electrons it is the second layer's conduction edge less the first's, and for holes the first layer's valence edge less the second's.", "barriers_eV": {"HSE06": {"electrons": -0.02, "holes": 0.315}, "HSE06 with spin–orbit coupling": {"electrons": -0.02, "holes": 0.332}}, "alignment_as_calculated": "of type II, with electrons in the second layer and holes in the first, whose edges lie 0.53 eV apart, though its smaller barrier is near enough to zero for the method's error to change the type", "first_layer": {"material": "Ge", "cell": "four atoms", "unstrained_a_by_Vegards_law_A": 5.65, "mean_strain_in_plane_percent": -1.93, "strain_along_growth_axis_percent": 0.99, "mean_tensile_stress_in_plane_GPa": -3.6, "mean_bond_lengths_A": {"Ge–Ge": 2.423}, "band_gap_eV": {"HSE06": 0.632, "HSE06 with spin–orbit coupling": 0.548}, "HSE06_valleys_above_conduction_edge_eV": {"L": [0.36, 0.36, 0.0, 0.0], "Δ": [0.32, 0.32, 0.11], "X": [0.52, 0.52, 0.15], "Γ": [0.42]}, "r2SCAN_splitting_of_top_two_valence_bands_eV": 0.122, "structure_before_relaxing": {"cell_A": [[3.918, 0.0, 0.0], [0.0, 5.541, 0.0], [0.0, 0.0, 4.042]], "symbols": ["Ge", "Ge", "Ge", "Ge"], "positions_A": [[0.0, 0.0, 1.011], [0.0, 1.385, 3.032], [1.959, 2.77, 3.032], [1.959, 4.156, 1.011]]}, "structure_after_relaxing": {"cell_A": [[3.918, 0.0, 0.0], [0.0, 5.541, 0.0], [0.0, 0.0, 4.035]], "symbols": ["Ge", "Ge", "Ge", "Ge"], "positions_A": [[-0.0, 0.011, 1.009], [0.0, 1.374, 3.026], [1.959, 2.782, 3.026], [1.959, 4.144, 1.009]]}}, "second_layer": {"material": "Si0.3125Ge0.6875", "cell": "one special quasirandom structure of 32 atoms", "unstrained_a_by_Vegards_law_A": 5.582, "mean_strain_in_plane_percent": -0.73, "strain_along_growth_axis_percent": 0.14, "mean_tensile_stress_in_plane_GPa": -1.2, "mean_bond_lengths_A": {"Ge–Ge": 2.431, "Si–Ge": 2.391, "Si–Si": 2.357}, "band_gap_eV": {"HSE06": 0.927, "HSE06 with spin–orbit coupling": 0.86}, "HSE06_valleys_above_conduction_edge_eV": {"Δ": [0.08, 0.08, 0.0], "X": [0.17, 0.18, 0.07], "L": [0.33, 0.33, 0.24, 0.23], "Γ": [1.05]}, "splitting_of_top_two_valence_bands_from_its_parents_under_this_strain_eV": 0.057, "small_cells_own_highest_level_above_the_valence_edge_eV": -0.01, "structure_before_relaxing": {"cell_A": [[7.836, 0.0, 0.0], [0.0, 11.082, 0.0], [0.0, 0.0, 7.929]], "symbols": ["Si", "Si", "Ge", "Ge", "Ge", "Ge", "Ge", "Si", "Si", "Ge", "Si", "Si", "Ge", "Ge", "Ge", "Ge", "Si", "Ge", "Ge", "Ge", "Ge", "Ge", "Ge", "Ge", "Ge", "Ge", "Si", "Ge", "Ge", "Ge", "Si", "Si"], "positions_A": [[0.0, 0.0, 0.991], [0.0, 1.385, 2.973], [1.959, 2.77, 2.973], [1.959, 4.156, 0.991], [0.0, 0.0, 4.956], [0.0, 1.385, 6.938], [1.959, 2.77, 6.938], [1.959, 4.156, 4.956], [0.0, 5.541, 0.991], [0.0, 6.926, 2.973], [1.959, 8.312, 2.973], [1.959, 9.697, 0.991], [0.0, 5.541, 4.956], [0.0, 6.926, 6.938], [1.959, 8.312, 6.938], [1.959, 9.697, 4.956], [3.918, 0.0, 0.991], [3.918, 1.385, 2.973], [5.877, 2.77, 2.973], [5.877, 4.156, 0.991], [3.918, 0.0, 4.956], [3.918, 1.385, 6.938], [5.877, 2.77, 6.938], [5.877, 4.156, 4.956], [3.918, 5.541, 0.991], [3.918, 6.926, 2.973], [5.877, 8.312, 2.973], [5.877, 9.697, 0.991], [3.918, 5.541, 4.956], [3.918, 6.926, 6.938], [5.877, 8.312, 6.938], [5.877, 9.697, 4.956]]}, "structure_after_relaxing": {"cell_A": [[7.836, 0.0, 0.0], [0.0, 11.082, 0.0], [0.0, 0.0, 7.905]], "symbols": ["Si", "Si", "Ge", "Ge", "Ge", "Ge", "Ge", "Si", "Si", "Ge", "Si", "Si", "Ge", "Ge", "Ge", "Ge", "Si", "Ge", "Ge", "Ge", "Ge", "Ge", "Ge", "Ge", "Ge", "Ge", "Si", "Ge", "Ge", "Ge", "Si", "Si"], "positions_A": [[0.024, -0.008, 1.017], [0.002, 1.35, 2.942], [1.929, 2.763, 2.983], [1.929, 4.182, 0.992], [-0.029, -0.013, 4.91], [0.006, 1.343, 6.94], [1.955, 2.786, 6.898], [1.954, 4.147, 4.936], [-0.007, 5.569, 0.992], [0.003, 6.956, 2.938], [1.955, 8.34, 2.93], [1.955, 9.721, 1.02], [0.026, 5.546, 4.936], [-0.024, 6.933, 6.943], [1.95, 8.347, 6.956], [1.95, 9.67, 4.912], [3.894, -0.029, 0.994], [3.917, 1.355, 2.939], [5.907, 2.739, 2.948], [5.908, 4.174, 0.996], [3.948, -0.037, 4.938], [3.912, 1.349, 6.945], [5.881, 2.76, 6.932], [5.881, 4.139, 4.932], [3.926, 5.564, 0.996], [3.915, 6.979, 2.964], [5.882, 8.335, 2.982], [5.881, 9.7, 0.993], [3.891, 5.539, 4.932], [3.941, 6.957, 6.915], [5.886, 8.34, 6.9], [5.887, 9.651, 4.937]]}}, "superlattice_before_relaxing": {"cell_A": [[7.836, 0.0, 0.0], [0.0, 11.082, 0.0], [0.0, 0.0, 31.949]], "symbols": ["Ge", "Ge", "Ge", "Ge", "Ge", "Ge", "Ge", "Ge", "Ge", "Ge", "Ge", "Ge", "Ge", "Ge", "Ge", "Ge", "Ge", "Ge", "Ge", "Ge", "Ge", "Ge", "Ge", "Ge", "Ge", "Ge", "Ge", "Ge", "Ge", "Ge", "Ge", "Ge", "Ge", "Ge", "Ge", "Ge", "Ge", "Ge", "Ge", "Ge", "Ge", "Ge", "Ge", "Ge", "Ge", "Ge", "Ge", "Ge", "Ge", "Ge", "Ge", "Ge", "Ge", "Ge", "Ge", "Ge", "Ge", "Ge", "Ge", "Ge", "Ge", "Ge", "Ge", "Ge", "Si", "Si", "Ge", "Ge", "Ge", "Ge", "Ge", "Si", "Si", "Ge", "Si", "Si", "Ge", "Ge", "Ge", "Ge", "Si", "Ge", "Ge", "Ge", "Ge", "Ge", "Ge", "Ge", "Ge", "Ge", "Si", "Ge", "Ge", "Ge", "Si", "Si", "Si", "Si", "Ge", "Ge", "Ge", "Ge", "Ge", "Si", "Si", "Ge", "Si", "Si", "Ge", "Ge", "Ge", "Ge", "Si", "Ge", "Ge", "Ge", "Ge", "Ge", "Ge", "Ge", "Ge", "Ge", "Si", "Ge", "Ge", "Ge", "Si", "Si"], "positions_A": [[0.0, 0.011, 1.009], [0.0, 1.374, 3.026], [1.959, 2.782, 3.026], [1.959, 4.144, 1.009], [0.0, 0.011, 5.043], [0.0, 1.374, 7.06], [1.959, 2.782, 7.06], [1.959, 4.144, 5.043], [0.0, 0.011, 9.078], [0.0, 1.374, 11.095], [1.959, 2.782, 11.095], [1.959, 4.144, 9.078], [0.0, 0.011, 13.112], [0.0, 1.374, 15.129], [1.959, 2.782, 15.129], [1.959, 4.144, 13.112], [0.0, 5.552, 1.009], [0.0, 6.915, 3.026], [1.959, 8.323, 3.026], [1.959, 9.685, 1.009], [0.0, 5.552, 5.043], [0.0, 6.915, 7.06], [1.959, 8.323, 7.06], [1.959, 9.685, 5.043], [0.0, 5.552, 9.078], [0.0, 6.915, 11.095], [1.959, 8.323, 11.095], [1.959, 9.685, 9.078], [0.0, 5.552, 13.112], [0.0, 6.915, 15.129], [1.959, 8.323, 15.129], [1.959, 9.685, 13.112], [3.918, 0.011, 1.009], [3.918, 1.374, 3.026], [5.877, 2.782, 3.026], [5.877, 4.144, 1.009], [3.918, 0.011, 5.043], [3.918, 1.374, 7.06], [5.877, 2.782, 7.06], [5.877, 4.144, 5.043], [3.918, 0.011, 9.078], [3.918, 1.374, 11.095], [5.877, 2.782, 11.095], [5.877, 4.144, 9.078], [3.918, 0.011, 13.112], [3.918, 1.374, 15.129], [5.877, 2.782, 15.129], [5.877, 4.144, 13.112], [3.918, 5.552, 1.009], [3.918, 6.915, 3.026], [5.877, 8.323, 3.026], [5.877, 9.685, 1.009], [3.918, 5.552, 5.043], [3.918, 6.915, 7.06], [5.877, 8.323, 7.06], [5.877, 9.685, 5.043], [3.918, 5.552, 9.078], [3.918, 6.915, 11.095], [5.877, 8.323, 11.095], [5.877, 9.685, 9.078], [3.918, 5.552, 13.112], [3.918, 6.915, 15.129], [5.877, 8.323, 15.129], [5.877, 9.685, 13.112], [0.024, 11.074, 17.155], [0.002, 1.35, 19.08], [1.929, 2.763, 19.121], [1.929, 4.182, 17.13], [7.807, 11.069, 21.048], [0.006, 1.343, 23.078], [1.955, 2.786, 23.036], [1.954, 4.147, 21.074], [7.829, 5.569, 17.13], [0.003, 6.956, 19.076], [1.955, 8.34, 19.068], [1.955, 9.721, 17.158], [0.026, 5.546, 21.074], [7.813, 6.933, 23.081], [1.95, 8.347, 23.094], [1.95, 9.67, 21.05], [3.894, 11.053, 17.132], [3.917, 1.355, 19.077], [5.907, 2.739, 19.086], [5.908, 4.174, 17.134], [3.948, 11.045, 21.076], [3.912, 1.349, 23.083], [5.881, 2.76, 23.07], [5.881, 4.139, 21.07], [3.926, 5.564, 17.134], [3.915, 6.979, 19.103], [5.882, 8.335, 19.12], [5.881, 9.7, 17.131], [3.891, 5.539, 21.07], [3.941, 6.957, 23.053], [5.886, 8.34, 23.038], [5.887, 9.651, 21.075], [0.024, 11.074, 25.061], [0.002, 1.35, 26.986], [1.929, 2.763, 27.026], [1.929, 4.182, 25.035], [7.807, 11.069, 28.953], [0.006, 1.343, 30.983], [1.955, 2.786, 30.941], [1.954, 4.147, 28.979], [7.829, 5.569, 25.036], [0.003, 6.956, 26.981], [1.955, 8.34, 26.974], [1.955, 9.721, 25.064], [0.026, 5.546, 28.98], [7.813, 6.933, 30.986], [1.95, 8.347, 31.0], [1.95, 9.67, 28.956], [3.894, 11.053, 25.038], [3.917, 1.355, 26.982], [5.907, 2.739, 26.991], [5.908, 4.174, 25.039], [3.948, 11.045, 28.981], [3.912, 1.349, 30.989], [5.881, 2.76, 30.976], [5.881, 4.139, 28.976], [3.926, 5.564, 25.039], [3.915, 6.979, 27.008], [5.882, 8.335, 27.025], [5.881, 9.7, 25.036], [3.891, 5.539, 28.975], [3.941, 6.957, 30.959], [5.886, 8.34, 30.944], [5.887, 9.651, 28.98]]}, "superlattice_after_relaxing": {"cell_A": [[7.836, 0.0, 0.0], [0.0, 11.082, 0.0], [0.0, 0.0, 31.949]], "symbols": ["Ge", "Ge", "Ge", "Ge", "Ge", "Ge", "Ge", "Ge", "Ge", "Ge", "Ge", "Ge", "Ge", "Ge", "Ge", "Ge", "Ge", "Ge", "Ge", "Ge", "Ge", "Ge", "Ge", "Ge", "Ge", "Ge", "Ge", "Ge", "Ge", "Ge", "Ge", "Ge", "Ge", "Ge", "Ge", "Ge", "Ge", "Ge", "Ge", "Ge", "Ge", "Ge", "Ge", "Ge", "Ge", "Ge", "Ge", "Ge", "Ge", "Ge", "Ge", "Ge", "Ge", "Ge", "Ge", "Ge", "Ge", "Ge", "Ge", "Ge", "Ge", "Ge", "Ge", "Ge", "Si", "Si", "Ge", "Ge", "Ge", "Ge", "Ge", "Si", "Si", "Ge", "Si", "Si", "Ge", "Ge", "Ge", "Ge", "Si", "Ge", "Ge", "Ge", "Ge", "Ge", "Ge", "Ge", "Ge", "Ge", "Si", "Ge", "Ge", "Ge", "Si", "Si", "Si", "Si", "Ge", "Ge", "Ge", "Ge", "Ge", "Si", "Si", "Ge", "Si", "Si", "Ge", "Ge", "Ge", "Ge", "Si", "Ge", "Ge", "Ge", "Ge", "Ge", "Ge", "Ge", "Ge", "Ge", "Si", "Ge", "Ge", "Ge", "Si", "Si"], "positions_A": [[-0.004, 0.004, 1.009], [-0.002, 1.369, 3.028], [1.959, 2.781, 3.02], [1.961, 4.152, 1.003], [0.001, 0.012, 5.051], [-0.0, 1.371, 7.072], [1.959, 2.78, 7.066], [1.959, 4.14, 5.045], [0.0, 0.011, 9.093], [-0.0, 1.376, 11.111], [1.96, 2.784, 11.103], [1.959, 4.143, 9.084], [0.001, 0.012, 13.129], [0.005, 1.342, 15.17], [1.954, 2.774, 15.144], [1.959, 4.138, 13.126], [-0.007, 5.557, 1.022], [-0.001, 6.914, 3.04], [1.959, 8.323, 3.038], [1.96, 9.685, 1.02], [-0.0, 5.551, 5.055], [0.0, 6.914, 7.072], [1.959, 8.323, 7.074], [1.959, 9.684, 5.055], [-0.0, 5.552, 9.09], [-0.001, 6.91, 11.111], [1.959, 8.318, 11.113], [1.958, 9.682, 9.095], [0.001, 5.551, 13.133], [0.005, 6.914, 15.154], [1.951, 8.356, 15.171], [1.958, 9.684, 13.129], [3.922, 0.006, 1.016], [3.92, 1.368, 3.034], [5.877, 2.779, 3.045], [5.875, 4.142, 1.034], [3.917, 0.011, 5.054], [3.918, 1.371, 7.073], [5.877, 2.779, 7.073], [5.877, 4.141, 5.059], [3.918, 0.009, 9.093], [3.918, 1.373, 11.11], [5.876, 2.785, 11.104], [5.877, 4.144, 9.087], [3.917, 0.013, 13.13], [3.913, 1.351, 15.168], [5.882, 2.761, 15.137], [5.876, 4.136, 13.127], [3.925, 5.562, 1.022], [3.919, 6.915, 3.041], [5.877, 8.326, 3.013], [5.876, 9.661, 0.966], [3.918, 5.55, 5.054], [3.918, 6.915, 7.069], [5.877, 8.324, 7.062], [5.877, 9.686, 5.038], [3.918, 5.552, 9.085], [3.919, 6.909, 11.103], [5.877, 8.321, 11.108], [5.877, 9.682, 9.087], [3.917, 5.555, 13.125], [3.912, 6.939, 15.129], [5.884, 8.335, 15.156], [5.878, 9.686, 13.128], [0.028, 11.079, 17.156], [0.003, 1.353, 19.077], [1.927, 2.763, 19.127], [1.927, 4.175, 17.135], [7.805, 11.068, 21.04], [0.007, 1.344, 23.068], [1.955, 2.788, 23.029], [1.954, 4.152, 21.071], [7.835, 5.566, 17.117], [0.003, 6.959, 19.061], [1.955, 8.341, 19.055], [1.955, 9.721, 17.146], [0.027, 5.549, 21.062], [7.812, 6.936, 23.07], [1.951, 8.349, 23.079], [1.951, 9.672, 21.036], [3.89, 11.057, 17.125], [3.915, 1.36, 19.067], [5.909, 2.741, 19.068], [5.91, 4.177, 17.11], [3.95, 11.045, 21.064], [3.912, 1.35, 23.071], [5.882, 2.762, 23.059], [5.882, 4.142, 21.056], [3.92, 5.555, 17.12], [3.915, 6.981, 19.087], [5.882, 8.334, 19.13], [5.881, 9.725, 17.173], [3.891, 5.542, 21.058], [3.942, 6.958, 23.044], [5.886, 8.342, 23.037], [5.887, 9.65, 21.078], [0.025, 11.074, 25.047], [0.002, 1.346, 26.97], [1.927, 2.761, 27.019], [1.928, 4.183, 25.029], [7.805, 11.068, 28.938], [0.001, 1.372, 30.945], [1.959, 2.794, 30.928], [1.953, 4.153, 28.966], [7.829, 5.57, 25.024], [0.003, 6.963, 26.964], [1.954, 8.346, 26.955], [1.956, 9.723, 25.046], [0.026, 5.547, 28.959], [7.807, 6.935, 30.961], [1.957, 8.315, 30.958], [1.951, 9.671, 28.938], [3.893, 11.054, 25.023], [3.916, 1.355, 26.966], [5.909, 2.735, 26.983], [5.909, 4.176, 25.031], [3.949, 11.043, 28.963], [3.917, 1.369, 30.951], [5.877, 2.78, 30.969], [5.883, 4.147, 28.961], [3.926, 5.565, 25.032], [3.914, 6.986, 27.0], [5.882, 8.338, 27.012], [5.88, 9.703, 25.028], [3.892, 5.536, 28.961], [3.947, 6.934, 30.958], [5.879, 8.329, 30.917], [5.885, 9.65, 28.964]]}, "run_times": ["r²SCAN+rVV10 relaxation of a strained layer in VASP, 2 runs (4 to 32 atoms): 152 to 1,443 s each on 16 vCPUs (AMD EPYC, Intel Xeon).", "r²SCAN and HSE06 levels of a strained layer in VASP, 2 runs (4 to 32 atoms): 218 to 2,142 s each on 16 vCPUs (AMD EPYC, Intel Xeon).", "r²SCAN levels of a strained layer, without and with spin–orbit coupling, in VASP, 2 runs (4 to 32 atoms): 52 to 667 s each on 16 vCPUs (AMD EPYC).", "r²SCAN relaxation of the superlattice in VASP (128 atoms): 1,291 s on 60 vCPUs (AMD EPYC)."]}